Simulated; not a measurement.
{"formula": "Ca4ScZn5", "space_group": "P4/mmm", "property": "electric field gradients and quadrupole couplings", "method": {"name": "r²SCAN", "program": "dft", "known_error": "In our tests on 74 crystals, 83 quadrupole couplings of various elements lay typically 10% from the measured ones, and within 25% four times in five, though small ones can be far off."}, "notes": ["The gradients are for atoms at rest. Vzz is the tensor's principal value of largest size. A coupling is the size of eQVzz/h, for the isotope's tabulated quadrupole moment Q (Stone, IAEA, INDC(NDS)-0833, 2021). A site's number counts its element's sites in the structure's order."], "caution": "Some of these results are doubtful; see the notes after them.", "structure": {"cell": {"a": 3.568, "c": 18.064}, "sites": [["Ca", "2g", 0, 0, 0.1893], ["Ca", "2g", 0, 0, 0.3965], ["Sc", "1a", 0, 0, 0], ["Zn", "1d", 0.5, 0.5, 0.5], ["Zn", "2h", 0.5, 0.5, 0.0791], ["Zn", "2h", 0.5, 0.5, 0.2943]], "relaxed_in": "r²SCAN", "starting_structure": "a calculated one from the Alexandria database"}, "values": {"sites": {"Ca1": {"Vzz_1e21_V_per_m2": -0.74, "asymmetry": 0.0, "isotope": "43Ca", "quadrupole_coupling_size_MHz": 0.728, "highest_NQR_line_MHz": 0.156}, "Ca2": {"Vzz_1e21_V_per_m2": -0.26, "asymmetry": 0.0, "isotope": "43Ca", "quadrupole_coupling_size_MHz": 0.254, "highest_NQR_line_MHz": 0.054}, "Sc": {"Vzz_1e21_V_per_m2": 2.29, "asymmetry": 0.0, "Vzz_axis": "along c", "isotope": "45Sc", "quadrupole_coupling_size_MHz": 12.2, "highest_NQR_line_MHz": 2.61}, "Zn1": {"Vzz_1e21_V_per_m2": -0.69, "asymmetry": 0.0, "isotope": "67Zn", "quadrupole_coupling_size_MHz": 2.04, "highest_NQR_line_MHz": 0.612}, "Zn2": {"Vzz_1e21_V_per_m2": -0.22, "asymmetry": 0.0, "isotope": "67Zn", "quadrupole_coupling_size_MHz": 0.636, "highest_NQR_line_MHz": 0.191}, "Zn3": {"Vzz_1e21_V_per_m2": null}}}, "ground_state": {"method": "r²SCAN", "program": "dft", "energy_above_hull_meV_per_atom": 29, "magnetic_order": "none"}, "notes_on_the_results": {"notes": ["In 10²¹ V/m², Vzz comes out as +0.1 (asymmetry 0.00) at Zn3. That isn't given as a value, since it changes much with the k-points.", "At Ca1, Ca2, Zn1 and Zn2, a coarser mesh of k-points may change the gradient by up to a quarter, or by 0.04 × 10²¹ V/m² where it is small."]}, "run_times": {"this_property": ["r²SCAN single point with electric field gradients (10 atoms, 1,734 k-points): 17 s on 16 vCPUs (AMD EPYC).", "r²SCAN single point with electric field gradients (10 atoms, 800 k-points): 31 s on 4 vCPUs (AMD EPYC).", "Together these used 6.6 vCPU-minutes."]}}